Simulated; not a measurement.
{"formula": "BiAlO3", "space_group": "R3c", "property": "pair of antisites", "of": {"defect": "Al and Bi on each other's sites", "charge": 0}, "method": {"name": "r²SCAN supercell, relaxed in a fixed cell", "program": "dft", "known_error": "It wasn't checked against measurement; in seven tests a larger cell changed it by up to 0.34 eV, and may change it by more where the two atoms aren't neighbours or leave their sites."}, "notes": ["Two nearby atoms of unlike elements, from among Al and Bi, were exchanged in a supercell of 80 atoms that repeats every 10.7 Å, and all atoms were relaxed in the fixed cell.", "Only the neutral defect was calculated, though in a crystal with a gap a charged one may cost less.", "The values leave out spin–orbit coupling.", "The remaining notes are on the crystal's structure and ground state.", "The measured crystal that matches it was made under high pressure, and may be only metastable at normal pressure.", "A real form can lie above another if it is made at high pressure or temperature. DFT can also misrank two forms, as r²SCAN puts rutile above anatase, and hcp Co above bcc.", "With spin–orbit coupling a gap in r²SCAN is usually too narrow, so it needn't be nearer the real one than the gap without."], "caution": "The crystal's structure or ground state is in some doubt; see the notes after the results.", "values": {"energy_to_exchange_two_nearby_atoms_eV": 4.55}, "structure": {"cell": {"a": 5.373, "c": 13.358}, "sites": [["Bi", "6a", 0, 0, 0], ["Al", "6a", 0, 0, 0.2241], ["O", "18b", 0.1352, 0.3445, 0.295]], "relaxed_in": "r²SCAN", "starting_structure": "a measured one from the Crystallography Open Database"}, "ground_state": {"method": "r²SCAN", "program": "dft", "energy_above_hull_meV_per_atom": 53, "magnetic_order": "none"}, "notes_on_the_results": {"notes": ["The cheapest pair is Al–Bi (3.43 Å), whose exchange takes 4.55 eV.", "The mean distance to the atoms that were nearest to each site goes from 1.93 to 2.27 Å with Bi on Al's site (6 O, which end at 2.16 to 2.45 Å) and from 2.41 to 2.19 Å with Al on Bi's site (6 O, which end at 1.74 to 3.10 Å). The distances that shorten by 0.4 Å or more, to under 3.6 Å, are 2 Al–O from 2.54 to 1.78 Å, 2 Al–O from 2.29 to 1.81 Å, 1 Bi–O from 2.93 to 2.38 Å, 1 Al–Al from 3.20 to 2.79 Å, 1 Bi–O from 3.18 to 2.55 Å, 1 Al–Bi from 3.82 to 3.33 Å and 10 more, which may include new bonds. Besides, 1 Al and 1 O move by 0.6 to 1.3 Å.", "The crystal's gap in r²SCAN is 3.45 eV, and the swap leaves 2.0 electrons in it, about 0.7 eV above the valence band. Further filled levels lie up to about 0.2 eV above the valence band.", "A learned potential (PET-OMat) gave DFT its first guesses. It also pushed the atoms around this pair to look for other minima, and the lowest that it reached in that way led DFT to the form that counts. Also relaxed: Al–Bi (3.43 Å) from its first guess, 0.32 eV higher; Al–Bi (3.20 Å), 1.08 eV higher. A further pair was relaxed only with that potential, which puts Al–Bi (2.99 Å) higher, though it can misrank them.", "The remaining notes are on the crystal's structure and ground state.", "Another structure of this formula, one built by analogy with a form of BiGaO₃, in space group Pcca, lies 7 meV per atom below the crystal.", "Without spin–orbit coupling, a wide gap in r²SCAN of an oxide of Bi is typically within about 10% of the measured edge of absorption."]}, "run_times": {"this_property": ["The learned potential PET-OMat, relaxations of a supercell with an antisite pair (80 atoms, 3 defect positions): 47 s on 16 vCPUs (Intel Xeon).", "r²SCAN relaxation in a fixed cell, 4 runs (80 atoms, 9 k-points, 6 steps): 35 to 53 s each on 16 vCPUs (AMD EPYC), summing to 3.0 min.", "r²SCAN single point, 7 runs (80 atoms): from 41 s to 53 s (both of those: 9 k-points, spin-polarised) on 16 vCPUs, summing to 5.6 min.", "r²SCAN single point, 2 runs (10 atoms): 5 s (128 k-points) and 5 s (72 k-points) on 4 vCPUs (AMD EPYC).", "Together these used 2.5 vCPU-hours.", "Its runs, timed or not, include those on the perfect crystal."]}}